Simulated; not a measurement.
{"formula": "SrSnO3", "space_group": "Imma", "property": "point defect", "of": {"defect": "interstitial H"}, "method": {"name": "HSE06 supercell at one k-point, with the atoms relaxed from where r²SCAN left them after a search in PBEsol, and corrected for its size, with r²SCAN's changes of energy in a larger supercell of 130 atoms", "program": "VASP 6.6.1, with our DFT code for the band gap and the permittivities, and pydefect 0.10.1 for the correction", "known_error": "Hydrogen's levels were 0.09 eV from measured ones on average in eight semiconductors, though in wide gaps it came out deep where a shallow state is also seen; those tests had no larger supercell and no relaxation in the hybrid."}, "notes": ["Charges from +1 to −1 were calculated, in a supercell of 60 atoms whose images lie 9.9 Å apart. There, at one mean-value k-point, away from Γ, VASP relaxed 16 defect structures with PBEsol, and then, with r²SCAN, the best at each charge that the defect held. A relaxation stops, often at its first step in the second functional, once it is predicted to gain under 4 meV more in the first or 8 meV in the second, and that gain is counted. One that runs out of steps may have up to 50 meV left. The size correction (after Kumagai and Oba) uses a static permittivity of 13 to 22 by axis.", "Only its likeliest places were calculated, so a lower one may have been missed. Only the nearest neighbours are listed, so longer bonds may be left out.", "The remaining notes are on the crystal's structure and ground state.", "The gap in r²SCAN is typically 20 to 30% too narrow, by our tests."], "caution": "Some of these results are doubtful; see the notes after them.", "values": {"host_band_gap_eV": 3.47, "stable_charges": [1, 0], "transition_levels": [{"charges": "+1/0", "above_valence_band_eV": 3.45, "below_conduction_band_eV": 0.02, "kind": "shallow donor"}]}, "structure": {"cell": {"a": 5.717, "b": 8.051, "c": 5.763}, "sites": [["Sr", "4e", 0, 0.25, 0.4927], ["Sn", "4a", 0, 0, 0], ["O", "4e", 0, 0.25, 0.9268], ["O", "8g", 0.25, 0.0402, 0.25]], "relaxed_in": "r²SCAN", "starting_structure": "a calculated one from the Materials Project"}, "ground_state": {"method": "r²SCAN", "program": "our DFT code", "energy_above_hull_meV_per_atom": 0, "magnetic_order": "none"}, "notes_on_the_results": {"notes": ["The perfect crystal gains by a distortion that a defect or a carrier set off in another calculation, so it is probably unstable at 0 K, and these numbers are for the undistorted form.", "VASP then relaxed the perfect cell and four of the defect's structures in HSE06, on the same lattice. The perfect cell's atoms hardly moved. The valence-band top is the perfect cell's highest level, moved by r²SCAN's step from its k-point to the true top, and the gap of 3.5 eV is HSE06's by our DFT code. These values leave out spin–orbit coupling, which hardly changes the ground state's gap.", "With r²SCAN, VASP also relaxed the states that are stable or nearly so in a larger supercell, of 130 atoms whose images lie 12.7 Å apart, and corrected them likewise. That changed their energies by −0.02 eV at +1. HSE06 wasn't run in that cell, and its energies at those charges are given the same changes.", "As the Fermi level rises through the gap, the defect's charge goes from +1 to 0. (+1/0) is shallow: no deeper state of its electron was found, and a hydrogen-like model with a calculated band mass of 0.34 free-electron masses binds it by roughly 0.017 eV. No negative state was found to be stable in the gap.", "Counting from the valence-band top, the study from r²SCAN's energies, in the same gap, has (+1/0) shallow, about 0.017 eV from the conduction-band bottom by a hydrogen-like model.", "At a charge of +1, it has 1 O at 1.00 Å.", "The defect's own relaxation in HSE06 gained 0.01 eV at +1, 0.01 eV at 0 and 0.01 eV at −1.", "From H₂ gas at 1000 K and 1 bar, whatever else that would form, H⁺ costs −1.76 eV with the Fermi level at the valence-band top.", "These further numbers aren't settled. Another state at a charge of 0 isn't counted, since some of the charge is in a band. If it is counted, then by HSE06's own states, at +1, 0 and −1, (+1/0) lies 0.64 eV inside the conduction band. The energy of so spread an electron depends on the cell. At its one k-point, the perfect crystal's lowest empty level lies 0.91 eV above the conduction-band bottom, and the electron gains up to 0.16 eV by exchange with itself.", "A shallow level's depth isn't the hybrid's own, since the model takes its mass and permittivity from the study in r²SCAN. HSE06 often makes so wide a gap too narrow, by a few tenths of an eV or, in the widest, by over 2 eV, so levels may lie further from one edge or both than is given, and one just inside the true gap may be missed.", "Another form of this crystal is 4 meV per atom lower, so this one may be unstable to a distortion that this supercell can't hold."]}, "run_times": {"this_property": ["Our DFT code, r²SCAN single point (10 atoms, 4×4×4 k-mesh): 7 s on 4 vCPUs (AMD EPYC).", "Our DFT code, HSE06 single point with band energies (10 atoms, 4×4×4 k-mesh, bands at 1 k-point): 32 s on 16 vCPUs (AMD EPYC).", "Our DFT code, r²SCAN single point with band energies (10 atoms, 5×5×5 k-mesh, bands at 4 k-points): 8 s on 4 vCPUs (AMD EPYC).", "Our DFT code, r²SCAN DFPT Γ-point phonons, permittivity and Born charges with their ground state (10 atoms, 5×5×5 k-mesh, further k-points of its own for the field's response): 25 s on 16 vCPUs (AMD EPYC).", "pydefect, finite-size charge corrections, 19 runs: 2 to 3 s each on 4 vCPUs, summing to 45 s.", "Its runs, timed or not, include those on the perfect crystal, and the semilocal search for the defect's structures."]}}